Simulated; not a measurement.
{"material": "amorphous Ta₆₇Ge₃₃ oxide", "nominal_atomic_percent": {"Ge": 9.9, "O": 70.01, "Ta": 20.09}, "how_its_cells_were_made": "The learned potential PET-MAD-S 1.6 cooled 6 melts of about 100 atoms (starting temperature 4100 to 4400 K) at 91 to 97 K/ps, with its pressure corrected to DFT's, to 45% of their starting temperature, and then to 300 K in a few ps. VASP, in r²SCAN+rVV10 without spin, then relaxed each glass's atoms and volume at 0 K. Springs kept the hot anions from pairing. So fast a quench leaves more disorder than a real glass has, and the composition may really crystallise or unmix.", "cells": 6, "density": {"method": "The volume that VASP's r²SCAN+rVV10 gave after the learned potential's quench.", "known_error": "It was 4% from the measured density (root mean square) in 45 oxide glasses and dense films.", "g_per_cm3": 6.38}, "thermal_conductivity": {"method": "Calculated by the harmonic theory of Allen and Feldman, in r²SCAN+rVV10 without spin, by our plane-wave PAW DFT code. That relaxed each cell's atoms again at its volume, to 0.003 eV/Å, and found its force constants by perturbation theory, at 500 eV and Γ. They were interpolated to 4×4×4 wavevectors, with the long-ranged forces of the Born charges. A mode's diffusivity sums its couplings to the others by the heat flux, and we gave that sum's delta function a Gaussian's standard deviation of 1.1 meV, which is four spacings of the lower half of the modes. The modes have Bose–Einstein statistics, and the structure is frozen at every temperature. Anharmonicity, the long free paths of sound waves, any electrons' heat and a film's interfaces are left out.", "known_error": "It usually reads low, and it failed its check on films. For about 55 bulk oxide glasses at room temperature, it gave a median 0.8 of the measured value, and 0.65 to 1.1 for eight in ten. About a quarter of those were measured as diffusivities, which we multiplied by our own heat capacities. For 19 oxide and nitride films the median was 0.8 too, but that range was 0.5 to 1.6, and it predicted the changes between one laboratory's films no better than assuming none. In–Zn and In–Ga–Zn oxides read 0.45 to 0.75, and no oxide of Hf or Zr could be checked. Other temperatures are nearly unchecked, and the cold values can be much lower still, as Si₃N₄'s was at 100 K.", "numerical_tests": "In tests on three to fourteen oxide cells each, other k-points, a higher cutoff or HSE06 moved the value at 300 K by under 2%. Twice the atoms moved Al₂O₃'s by 2%, and SiO₂'s by −1 ± 8%. VASP's force constants, with our own sum, agreed within 3% in two cells.", "at_300_k_w_per_m_k": 0.619, "its_standard_error_over_the_cells": 0.02, "by_cell_at_300_k_w_per_m_k": {"1": 0.608, "2": 0.602, "3": 0.577, "4": 0.583, "5": 0.659, "6": 0.688}, "thermal_diffusivity_at_300_k_mm2_per_s": 0.294, "by_temperature_w_per_m_k": {"100 K": 0.341, "150 K": 0.448, "200 K": 0.523, "250 K": 0.578, "300 K": 0.619, "400 K": 0.675, "500 K": 0.708, "600 K": 0.729}}, "minimum_thermal_conductivity": {"method": "Cahill and Pohl's formula, for comparison, with the speeds of sound from Voigt's averages of VASP's r²SCAN+rVV10 elastic constants. For those a learned potential proposed how the ions follow a strain.", "known_error": "For about 75 oxides and nitrides, the value at 300 K was a median 1.0 times the measured one, and 0.7 to 1.6 for eight in ten. Such cells' Young's moduli average about a fifth under the measured ones, so the speeds are probably a tenth low.", "longitudinal_and_transverse_speeds_km_per_s": [3.85, 2.24], "at_300_k_w_per_m_k": 0.74, "at_high_temperature_w_per_m_k": 0.78}, "thermodynamics": {"method": "Our harmonic sums over the same r²SCAN+rVV10 modes of our DFT code, at constant volume.", "known_error": "They weren't checked against measurements. They leave out anharmonicity, expansion, the glass transition and the configurational entropy.", "heat_capacity_j_per_g_k": {"100 K": 0.143, "150 K": 0.209, "200 K": 0.261, "250 K": 0.3, "300 K": 0.33, "400 K": 0.371, "500 K": 0.396, "600 K": 0.412}, "vibrational_entropy_at_300_k_j_per_k_and_mole_of_atoms": 19.9, "zero_point_energy_mev_per_atom": 74.3}, "vibrations": {"method": "Our sums over the same harmonic r²SCAN+rVV10 modes and Allen–Feldman diffusivities of our DFT code, with the cells pooled. A participation ratio is 1 where all atoms share a mode's energy equally.", "known_error": "They weren't checked against measurements. In four cells of various glasses, VASP's wavenumbers agreed within about 5 cm⁻¹ (root mean square). So small a cell describes the lowest band poorly, and overstates a localised mode's participation ratio.", "columns": ["per cent of the modes", "their mean diffusivity in mm²/s", "per cent of the conductivity at 300 K", "their mean participation ratio at Γ", "per cent of the infrared intensity at Γ, by the Born charges of every cell"], "by_wavenumber_per_cm": {"0 to 100": [10.8, 0.523, 26.3, 0.26, 0.6], "100 to 200": [17.2, 0.331, 25.7, 0.37, 3.7], "200 to 300": [16.8, 0.274, 19.2, 0.4, 11.2], "300 to 400": [12.9, 0.251, 12.2, 0.34, 12.2], "400 to 500": [10.9, 0.15, 5.4, 0.22, 9.2], "500 to 600": [7.9, 0.147, 3.2, 0.15, 12.9], "600 to 700": [5.9, 0.189, 2.4, 0.14, 18.4], "700 to 800": [6.6, 0.242, 2.8, 0.17, 20.2], "800 to 900": [4.8, 0.26, 1.7, 0.17, 7.4], "900 to 1000": [4.8, 0.21, 1.1, 0.15, 3.5], "1000 to 1100": [1.3, 0.047, 0.1, 0.06, 0.7]}}, "dielectric_response": {"method": "Perturbation theory in r²SCAN+rVV10 by our DFT code, on a shifted 2×2×2 mesh, with the ions' part from the harmonic modes at Γ. One soft mode can dominate that part in a cell, so these are medians over every cell.", "known_error": "These weren't themselves checked against measurements. In 356 oxide cells both constants were a median 2% above those of a method in VASP, whose static constant erred by about 25% against measured oxides. That one was 1.6 to 1.8 times too high for five of nine films with much La or Zr, and only 0.4 to 0.6 of the four highest measured constants, those of Nb₂O₅, SrTa₂O₆, LaLuO₃ and a bismuth borate.", "electronic_dielectric_constant": 3.73, "static_dielectric_constant": 14.1, "mean_born_charges_e": {"Ge": 3.89, "O": -2.25, "Ta": 5.95}}, "run_times": ["r²SCAN+rVV10 relaxation, perturbation theory with a field and Allen–Feldman sums in our DFT code, 6 runs (97 to 100 atoms): 587 to 715 s each on 16 vCPUs (AMD EPYC)."]}